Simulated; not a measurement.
{"formula": "Zr4ZnGa3", "space_group": "Pmm2", "property": "orbital make-up of the electronic states", "method": {"name": "r²SCAN, with Löwdin's projections of the states", "program": "our DFT code", "known_error": "In our tests on 61 crystals, our DFT code and VASP agreed within 0.05 eV on a centre and 1 point on a share nine times in ten, but another choice of orbitals often changes a share by 10 to 60% of itself, and typically moves a centre by 0.1 eV, or by 0.3 for an early metal's d and 0.7 for a metal's p."}, "notes": ["Our DFT code projects the states on free atoms' orbitals, made orthogonal by Löwdin's method, and our own script averages over energy, so counts and shares are approximate.", "A shell's centre is the mean energy of the middle 80% of its filled states, over all its element's atoms, and its marks are the means around their 10% and 90% points. Its count includes its share of the bonds, so a formally empty shell has one too.", "In our tests against measurement (in arXiv:1505.05245 and arXiv:2007.11150), r²SCAN put the d states of Zn and Cd 1.6 to 3.2 eV too high.", "Energies are from the Fermi level, and states are counted down to −17 eV. A shell may have gaps between its marks, so its centre is a mean and needn't be a level. Weight in a distant band can pull a mark far out, and the centre too.", "Densities of states are of both spins, and are converged to about 5%, except beside narrow peaks and in dips. Those at the Fermi level are averaged over about 0.1 eV, so beside a steep edge they take in its tail.", "The rest of the states lies in shells that aren't named, such as most elements' outer s, or in no orbital, as between the atoms. Most metals' empty p shells aren't projected on, so their neighbours' counts and shares take in part of that weight."], "structure": {"cell": {"a": 3.81, "b": 3.937, "c": 10.251}, "sites": [["Zr", "1a", 0, 0, 0], ["Zr", "1b", 0, 0.5, 0.4998], ["Zr", "1c", 0.5, 0, 0.2872], ["Zr", "1d", 0.5, 0.5, 0.7875], ["Zn", "1a", 0, 0, 0.7226], ["Ga", "1b", 0, 0.5, 0.224], ["Ga", "1c", 0.5, 0, 0.5643], ["Ga", "1d", 0.5, 0.5, 0.0636]], "relaxed_in": "r²SCAN", "starting_structure": "a calculated one from the Alexandria database"}, "values": {"filled_shells": {"Zr 4d": {"electrons_per_atom": 3.0, "centre_eV": -1.4, "lower_mark_eV": -4.9, "upper_mark_eV": -0.2}, "Zn 3d": {"electrons_per_atom": 9.9, "centre_eV": -7.06, "lower_mark_eV": -7.3, "upper_mark_eV": -6.8}, "Ga 4s": {"electrons_per_atom": 1.1, "centre_eV": -6.53, "lower_mark_eV": -8.6, "upper_mark_eV": -3.2}, "Ga 4p": {"electrons_per_atom": 2.5, "centre_eV": -2.21, "lower_mark_eV": -5.9, "upper_mark_eV": -0.6}}, "states_at_the_fermi_level_per_eV_per_atom": 0.64, "mean_states_per_eV_per_atom_in_ranges_from_the_fermi_level": {"−1.5 to 0 eV": 1.01, "−0.3 to 0 eV": 0.78, "0 to 0.3 eV": 0.61, "0 to 1.5 eV": 0.44}, "shares_at_the_fermi_level_percent": {"Zr 4d": 84, "Ga 4p": 10, "Zn 3d": 1, "the rest": 5}, "states_at_the_fermi_level_per_eV_per_atom_of_its_element": {"Zr 4d": 1.07, "Zn 3d": 0.031, "Ga 4s": 0.006, "Ga 4p": 0.18}}, "ground_state": {"method": "r²SCAN", "program": "our DFT code", "energy_above_hull_meV_per_atom": 28, "magnetic_order": "none"}, "notes_on_the_results": {"notes": ["Within 1.5 eV of the Fermi level the density of states, per eV and atom and averaged over about 0.1 eV, is highest (1.22) at −1.00 eV. It stays above half of that from −1.53 to +0.18 eV, which reaches beyond those 1.5 eV. Within 1.5 eV of the Fermi level it is lowest (0.25) at +1.35 eV."]}, "run_times": {"this_property": ["Our DFT code, r²SCAN single point with density of states (8 atoms, 324 k-points, 2,023-point k-mesh for the density of states): 42 s on 16 vCPUs (AMD EPYC)."]}}